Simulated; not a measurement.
{"material": "Hf(0001) on TiO₂(110) (rutile structure)", "family": "metal films on ceramics with which they would react", "design": {"metal": "Hf(0001)", "substrate": "TiO2(110)"}, "interface": "Hf(0001) on TiO₂(110) (rutile structure)", "metal_structure": "hcp", "model": "A clean film on a clean face, at 0 K. It is strained to a common cell with at least six of its atoms to a layer, and never to a smaller one or a multiple of that, even where the two lattices match, so it usually meets the face at many different sites. The work of adhesion is the work to part them, or twice the metal's surface energy if that is less. The contact angle follows from it by the Young–Dupré equation.", "method": "r²SCAN+rVV10 with PAW at 450 eV, in the DFT code. The learned potential PET-MAD searched for the face's reconstruction and the film's placing, and DFT relaxed the lowest that it found, with the ceramic's lower half held and the film's outer layers rigid. There is no dipole correction. The ceramic's surface energy is the mean for slabs of six and of seven layers, which give 0.87 and 0.96 J/m², by r²SCAN+rVV10, with its own PAW datasets and a smooth cutoff centred on 540 eV. Those two had every atom free, 0.05 eV of smearing and a dipole correction. Each material's crystal, the ceramic's surface energy, the metal's and an insulator's band edges were calculated once beforehand, and aren't among this design's timed runs. The crystals and edges are from the DFT code, and a surface energy whose method isn't given above is from the DFT code.", "check_against_measurements": {"summary": "This method failed its check. On 45 pairs that would react, changes in the work of adhesion were 1.3 J/m² from those of liquid drops, mostly read at second hand, where 0.45 was allowed and predicting none gives 0.94. Under half of the large changes had the right sign. The drops' works were divided by 0.78, for temperature. A real drop lies on the products of its reaction, while this film lies on the unreacted crystal. The angle was not scored, and the height and any barrier are unchecked.", "properties": {}}, "warnings": ["There is no Hubbard U, and no spin unless the metal is a magnet, so electrons that pass to the oxide's cations are poorly described."], "caution": "Some of these results are doubtful; see the notes after them.", "work_of_adhesion_J_per_m2": null, "work_to_part_J_per_m2": null, "work_to_part_before_sides_relax_J_per_m2": null, "work_to_part_by_PET_MAD_J_per_m2": null, "given_back_as_sides_relax_J_per_m2": null, "contact_angle_degrees": null, "metal_surface_energy_J_per_m2": 2.17, "ceramic_surface_energy_mean_of_both_faces_J_per_m2": 0.91, "first_layer_above_highest_ceramic_atom_angstrom": 1.07, "first_layer_to_nearest_ceramic_atom": {"Hf–O": {"least_angstrom": 2.0, "mean_angstrom": 2.18, "film_atoms": 11, "film_atoms_near_the_least": 9, "near_means_within_angstrom": 0.35}, "Hf–Ti": {"least_angstrom": 2.89, "mean_angstrom": 3.05, "film_atoms": 11, "film_atoms_near_the_least": 10, "near_means_within_angstrom": 0.35}}, "in_the_top_angstrom_of_a_cell_of_the_bare_face": "1 O", "area_angstrom2": 95.7, "film_principal_strains": [0.0464, -0.0544], "angle_as_laid_between_film_shortest_in_plane_bond_and_face_shortest_repeat_degrees": 10.4, "k_mesh": [3, 3, 1], "electron_barrier_with_HSE06_edges_eV": null, "ceramic_HSE06_gap_on_its_mesh_eV": 3.39, "barrier_range_over_the_middle_atoms_eV": null, "barrier_definition": "The bulk's HSE06 conduction edge, lined up on the electrostatic potential at the slab's middle atoms, less the slab's r²SCAN+rVV10 Fermi level. The range is the span of those atoms' line-ups. That span is between single sites of a thin, relaxed slab, and isn't the mean's error. In 173 test designs the innermost atoms alone moved the mean by at most about 0.25 eV.", "bulk_HSE06_and_r2SCAN_edges_seconds_on_16_CPUs": 7, "structure_relaxed_by_PET_MAD": {"cell_angstrom": [[-6.482, -5.904, 0.0], [6.482, -8.855, 0.0], [0.0, 0.0, 29.089]], "elements": ["O", "O", "O", "O", "O", "Ti", "Ti", "Ti", "Ti", "Ti", "Ti", "Ti", "Ti", "Ti", "Ti", "O", "O", "O", "O", "O", "O", "O", "O", "O", "O", "O", "O", "O", "O", "O", "O", "O", "O", "O", "O", "Ti", "Ti", "Ti", "Ti", "Ti", "Ti", "Ti", "Ti", "Ti", "Ti", "O", "O", "O", "O", "O", "O", "O", "O", "O", "O", "O", "O", "O", "O", "O", "O", "O", "O", "O", "O", "Ti", "Ti", "Ti", "Ti", "Ti", "Ti", "Ti", "Ti", "Ti", "Ti", "O", "O", "O", "O", "O", "O", "O", "O", "O", "O", "O", "O", "O", "O", "O", "Hf", "Hf", "Hf", "Hf", "Hf", "Hf", "Hf", "Hf", "Hf", "Hf", "Hf", "Hf", "Hf", "Hf", "Hf", "Hf", "Hf", "Hf", "Hf", "Hf", "Hf", "Hf", "Hf", "Hf", "Hf", "Hf", "Hf", "Hf", "Hf", "Hf", "Hf", "Hf", "Hf", "Hf", "Hf", "Hf", "Hf", "Hf", "Hf", "Hf", "Hf", "Hf", "Hf", "Hf"], "positions_angstrom": [[3.242, -5.894, 5.5], [-3.239, -8.846, 5.5], [-3.239, -5.894, 5.5], [3.242, -11.798, 5.5], [3.242, -8.846, 5.5], [0.002, -11.805, 6.844], [0.002, -8.854, 6.844], [0.002, -5.902, 6.844], [0.002, -2.95, 6.844], [-6.48, -5.902, 6.844], [-3.239, -10.316, 6.58], [-3.239, -7.364, 6.58], [-3.239, -4.412, 6.58], [3.243, -10.316, 6.58], [3.243, -7.364, 6.58], [1.203, -4.42, 6.556], [-5.279, -7.372, 6.556], [1.203, -13.275, 6.556], [1.203, -10.324, 6.556], [1.203, -7.372, 6.556], [-1.199, -10.323, 6.554], [-1.199, -7.371, 6.554], [-1.199, -4.42, 6.554], [-1.199, -1.468, 6.554], [5.283, -7.371, 6.554], [3.243, -5.902, 8.021], [-3.239, -8.854, 8.021], [-3.239, -5.902, 8.021], [-3.239, -2.95, 8.021], [3.243, -8.854, 8.021], [0.0, -11.806, 8.69], [0.0, -8.854, 8.69], [0.0, -5.902, 8.69], [0.0, -2.95, 8.69], [0.0, -14.758, 8.69], [3.241, -5.904, 9.963], [-3.241, -8.856, 9.963], [-3.241, -5.904, 9.963], [-3.241, -2.952, 9.963], [3.241, -8.856, 9.963], [-0.0, -10.331, 9.963], [-0.0, -7.38, 9.963], [-0.0, -4.428, 9.963], [-0.0, -1.476, 9.963], [-0.0, -13.283, 9.963], [-1.972, -10.331, 9.963], [-1.972, -7.38, 9.963], [-1.972, -4.428, 9.963], [4.509, -10.331, 9.963], [4.509, -7.38, 9.963], [1.972, -4.428, 9.963], [-4.509, -7.38, 9.963], [-4.509, -4.428, 9.963], [1.972, -10.331, 9.963], [1.972, -7.38, 9.963], [0.048, -11.82, 11.307], [0.033, -8.851, 11.283], [0.008, -5.898, 11.267], [0.035, -2.952, 11.294], [0.042, -14.746, 11.315], [3.219, -5.968, 12.083], [-3.426, -8.878, 12.073], [-3.414, -5.856, 12.047], [-3.377, -2.97, 12.072], [3.215, -8.865, 12.03], [0.1, -11.667, 13.208], [0.035, -8.822, 13.18], [-0.074, -5.962, 13.15], [0.097, -2.981, 13.189], [0.156, -14.672, 13.226], [-3.215, -10.364, 13.166], [-3.282, -7.323, 13.158], [-3.236, -4.397, 13.327], [3.315, -10.323, 13.224], [3.334, -7.449, 13.289], [1.276, -4.514, 13.855], [-5.102, -7.401, 13.964], [1.355, -13.208, 14.054], [1.297, -10.217, 13.912], [1.294, -7.32, 13.624], [-1.312, -10.348, 13.31], [-1.372, -7.479, 13.445], [-1.262, -4.413, 13.464], [-1.134, -1.423, 13.442], [5.343, -7.291, 13.645], [3.182, -6.187, 14.867], [-3.124, -9.119, 14.824], [-2.913, -5.973, 14.736], [3.734, -11.717, 14.74], [3.512, -8.984, 14.623], [-1.773, -7.621, 15.716], [-2.417, -10.712, 16.177], [-0.327, -12.944, 15.908], [1.867, -14.853, 15.96], [-5.35, -12.149, 15.724], [-3.107, -13.902, 16.368], [-1.263, -16.115, 15.63], [-5.012, -9.012, 15.855], [-6.043, -15.547, 16.101], [-4.07, -17.602, 16.268], [-1.501, -19.268, 15.7], [-3.912, -7.658, 18.394], [-4.502, -10.798, 18.374], [-2.076, -12.571, 18.655], [0.048, -14.696, 18.379], [-7.413, -12.126, 18.418], [-5.111, -13.968, 18.508], [-2.827, -16.022, 18.498], [-0.438, -17.807, 18.352], [-1.48, -9.346, 18.555], [0.7, -11.404, 18.559], [-3.362, -19.29, 18.457], [-2.033, -7.635, 21.075], [-2.622, -10.856, 21.075], [-0.265, -12.734, 21.075], [2.092, -14.612, 21.075], [-5.568, -12.197, 21.075], [-3.211, -14.076, 21.075], [-0.854, -15.954, 21.075], [-4.979, -8.977, 21.075], [-6.158, -15.418, 21.075], [-3.8, -17.296, 21.075], [-1.444, -19.174, 21.075], [-3.8, -7.456, 23.589], [-4.39, -10.677, 23.589], [-2.033, -12.555, 23.589], [0.324, -14.434, 23.589], [-7.336, -12.018, 23.589], [-4.979, -13.897, 23.589], [-2.622, -15.775, 23.589], [-0.265, -17.654, 23.589], [-1.444, -9.335, 23.589], [0.914, -11.213, 23.589], [-3.211, -18.996, 23.589]]}, "structure_relaxed_by_DFT": {"cell_angstrom": [[-6.482, -5.904, 0.0], [6.482, -8.855, 0.0], [0.0, 0.0, 29.089]], "elements": ["O", "O", "O", "O", "O", "Ti", "Ti", "Ti", "Ti", "Ti", "Ti", "Ti", "Ti", "Ti", "Ti", "O", "O", "O", "O", "O", "O", "O", "O", "O", "O", "O", "O", "O", "O", "O", "O", "O", "O", "O", "O", "Ti", "Ti", "Ti", "Ti", "Ti", "Ti", "Ti", "Ti", "Ti", "Ti", "O", "O", "O", "O", "O", "O", "O", "O", "O", "O", "O", "O", "O", "O", "O", "O", "O", "O", "O", "O", "Ti", "Ti", "Ti", "Ti", "Ti", "Ti", "Ti", "Ti", "Ti", "Ti", "O", "O", "O", "O", "O", "O", "O", "O", "O", "O", "O", "O", "O", "O", "O", "Hf", "Hf", "Hf", "Hf", "Hf", "Hf", "Hf", "Hf", "Hf", "Hf", "Hf", "Hf", "Hf", "Hf", "Hf", "Hf", "Hf", "Hf", "Hf", "Hf", "Hf", "Hf", "Hf", "Hf", "Hf", "Hf", "Hf", "Hf", "Hf", "Hf", "Hf", "Hf", "Hf", "Hf", "Hf", "Hf", "Hf", "Hf", "Hf", "Hf", "Hf", "Hf", "Hf", "Hf"], "positions_angstrom": [[3.242, -5.894, 5.5], [-3.239, -8.846, 5.5], [-3.239, -5.894, 5.5], [3.242, -11.798, 5.5], [3.242, -8.846, 5.5], [0.002, -11.805, 6.844], [0.002, -8.854, 6.844], [0.002, -5.902, 6.844], [0.002, -2.95, 6.844], [-6.48, -5.902, 6.844], [-3.239, -10.316, 6.58], [-3.239, -7.364, 6.58], [-3.239, -4.412, 6.58], [3.243, -10.316, 6.58], [3.243, -7.364, 6.58], [1.203, -4.42, 6.556], [-5.279, -7.372, 6.556], [1.203, -13.275, 6.556], [1.203, -10.324, 6.556], [1.203, -7.372, 6.556], [-1.199, -10.323, 6.554], [-1.199, -7.371, 6.554], [-1.199, -4.42, 6.554], [-1.199, -1.468, 6.554], [5.283, -7.371, 6.554], [3.243, -5.902, 8.021], [-3.239, -8.854, 8.021], [-3.239, -5.902, 8.021], [-3.239, -2.95, 8.021], [3.243, -8.854, 8.021], [0.0, -11.806, 8.69], [0.0, -8.854, 8.69], [0.0, -5.902, 8.69], [0.0, -2.95, 8.69], [0.0, -14.758, 8.69], [3.241, -5.904, 9.963], [-3.241, -8.856, 9.963], [-3.241, -5.904, 9.963], [-3.241, -2.952, 9.963], [3.241, -8.856, 9.963], [0.0, -10.331, 9.963], [0.0, -7.38, 9.963], [0.0, -4.428, 9.963], [0.0, -1.476, 9.963], [0.0, -13.283, 9.963], [-1.972, -10.331, 9.963], [-1.972, -7.38, 9.963], [-1.972, -4.428, 9.963], [4.509, -10.331, 9.963], [4.509, -7.38, 9.963], [1.972, -4.428, 9.963], [-4.509, -7.38, 9.963], [-4.509, -4.428, 9.963], [1.972, -10.331, 9.963], [1.972, -7.38, 9.963], [0.049, -11.853, 11.355], [0.031, -8.826, 11.312], [0.007, -5.882, 11.299], [0.028, -2.954, 11.32], [0.049, -14.758, 11.338], [3.235, -5.939, 12.046], [-3.456, -8.891, 12.024], [-3.372, -5.916, 12.0], [-3.418, -2.971, 12.032], [3.216, -8.842, 11.986], [0.073, -11.572, 13.242], [0.052, -8.881, 13.164], [-0.109, -6.059, 13.134], [0.066, -2.992, 13.163], [0.119, -14.616, 13.212], [-3.276, -10.34, 13.198], [-3.304, -7.383, 13.232], [-3.225, -4.454, 13.237], [3.369, -10.311, 13.161], [3.297, -7.409, 13.272], [1.24, -4.502, 13.864], [-5.149, -7.386, 13.982], [1.386, -13.196, 14.095], [1.39, -10.286, 14.017], [1.297, -7.32, 13.622], [-1.364, -10.349, 13.421], [-1.385, -7.527, 13.475], [-1.254, -4.456, 13.409], [-1.115, -1.391, 13.392], [5.345, -7.278, 13.643], [3.166, -6.157, 14.824], [-3.144, -9.057, 14.765], [-2.919, -5.94, 14.675], [3.803, -11.711, 14.604], [3.536, -8.942, 14.554], [-1.84, -7.597, 15.733], [-2.41, -10.695, 16.118], [-0.391, -12.961, 15.9], [1.856, -14.825, 15.878], [-5.35, -12.085, 15.739], [-3.11, -13.906, 16.308], [-1.31, -16.162, 15.596], [-4.989, -9.0, 15.846], [-6.06, -15.417, 16.139], [-4.219, -17.566, 15.93], [-1.592, -19.252, 15.658], [-3.962, -7.623, 18.35], [-4.511, -10.799, 18.343], [-2.048, -12.494, 18.557], [-0.058, -14.755, 18.243], [-7.417, -12.055, 18.341], [-5.13, -13.896, 18.458], [-2.906, -16.093, 18.315], [-0.458, -17.798, 18.275], [-1.51, -9.293, 18.504], [0.709, -11.391, 18.418], [-3.422, -19.218, 18.309], [-2.024, -7.593, 20.977], [-2.613, -10.813, 20.977], [-0.256, -12.691, 20.977], [2.101, -14.57, 20.977], [-5.559, -12.155, 20.977], [-3.202, -14.033, 20.977], [-0.845, -15.911, 20.977], [-4.97, -8.934, 20.977], [-6.149, -15.375, 20.977], [-3.792, -17.253, 20.977], [-1.434, -19.132, 20.977], [-3.792, -7.414, 23.49], [-4.381, -10.634, 23.49], [-2.024, -12.512, 23.49], [0.333, -14.391, 23.49], [-7.327, -11.976, 23.49], [-4.97, -13.854, 23.49], [-2.613, -15.733, 23.49], [-0.256, -17.611, 23.49], [-1.434, -9.292, 23.49], [0.923, -11.171, 23.49], [-3.202, -18.953, 23.49]]}, "notes_on_the_results": {"warnings": ["The ceramic's top, from which the height is taken, is at its highest O, and 0.40 Å above the bare face's. Of the atoms in its outer 1 Å, 12 of 12 O have risen by 0.11 to 0.73 Å.", "The film lies on a thinner slab than the surface energy is for. It was also relaxed on six and on seven layers, but its interface rearranged on only one of those, so they give no mean.", "By PET-MAD's energies of known phases, these two would react, by 0.41 eV an atom. This is their contact before any new phase has grown."], "why_null": "Values of work_of_adhesion_J_per_m2, work_to_part_J_per_m2, work_to_part_before_sides_relax_J_per_m2, work_to_part_by_PET_MAD_J_per_m2, given_back_as_sides_relax_J_per_m2, contact_angle_degrees, electron_barrier_with_HSE06_edges_eV and barrier_range_over_the_middle_atoms_eV that aren't known to be sound are left out."}, "run_times": ["search of a film's placings with PET-MAD (134 atoms): 154 s on 16 vCPUs (AMD EPYC).", "r²SCAN+rVV10 relaxation of a slab, 6 runs (44 to 134 atoms): 50 to 2,473 s each on 16 vCPUs (AMD EPYC, Intel Xeon).", "r²SCAN+rVV10 levels of a slab (134 atoms): 173 s on 16 vCPUs (Intel Xeon)."]}